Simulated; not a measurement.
{"formula": "BaCdI4", "space_group": "I4_1/amd", "property": "relaxed structure and formation energy", "method": {"name": "r²SCAN+rVV10", "program": "our DFT code"}, "notes": ["A learned potential took the relaxation's first steps, and DFT finished it. No distortion of lower symmetry was looked for, except any that an order of spins or orbitals brings, so the crystal may be unstable against one.", "The values with spin–orbit coupling rest on a further run, with no atom moved. All the others leave it out. In our tests on six compounds, our DFT code and VASP differed by 0.01 eV per atom on average in the coupling's effect on the formation energy.", "The hull is built from a list of measured and predicted phases of these elements, in the same method. Most of those were relaxed by a learned potential and then loosely by DFT, which in a few left the potential's cell as it was.", "The formation energy is relative to bcc Ba, hcp Cd and solid I₂.", "Our list of phases has no other structure of this formula, so none was compared.", "The gap of a halide in r²SCAN+rVV10 is typically 25 to 35% too narrow, by our tests.", "With spin–orbit coupling a gap in r²SCAN+rVV10 is usually too narrow, so it needn't be nearer the real one than the gap without."], "values": {"formation_energy_eV_per_atom": -1.316, "energy_above_hull_meV_per_atom": 87, "cohesive_energy_eV_per_atom": 2.88, "band_gap_eV": 3.16, "gap_is_direct": true, "least_direct_gap_eV": 3.16, "density_g_per_cm3": 4.28, "volume_Å3_per_atom": 48.99, "magnetic_order": "none", "formation_energy_with_spin_orbit_eV_per_atom": -1.3, "band_gap_with_spin_orbit_eV": 2.88, "least_direct_gap_with_spin_orbit_eV": 2.88, "dimensions_of_bonding": 3, "is_polar": false, "nearest_neighbours_Å": {"Cd–I": 2.78, "Ba–I": 3.48}, "neighbours": {"Ba": "8 I (4 at 3.48 and 4 at 3.64 Å)", "Cd": "4 I at 2.78 Å [CdI₄ tetrahedron, angles 96 to 117°]", "I": "1 Cd at 2.78 Å and 2 Ba at 3.48 and 3.64 Å"}, "lowest_mixture_of_other_formulas": [{"formula": "CdI2", "space_group": "P6_3mc", "share_of_atoms": 0.5, "formation_energy_eV_per_atom": -0.71, "structure_is_from": "the Materials Project"}, {"formula": "BaI2", "space_group": "Pnma", "share_of_atoms": 0.5, "formation_energy_eV_per_atom": -2.096, "structure_is_from": "the Materials Project"}], "energy_above_that_mixture_meV_per_atom": 87}, "structure": {"origin_choice": 2, "cell": {"a": 10.99, "c": 9.735}, "sites": [["Ba", "4a", 0, 0.75, 0.125], ["Cd", "4b", 0, 0.25, 0.375], ["I", "16h", 0, 0.0626, 0.183]], "relaxed_in": "r²SCAN+rVV10", "before_relaxation": {"source": "a calculated one from the Alexandria database", "space_group": "I4_1/amd", "origin_choice": 2, "cell": {"a": 11.266, "c": 9.788}, "sites": [["Ba", "4a", 0, 0.75, 0.125], ["Cd", "4b", 0, 0.25, 0.375], ["I", "16h", 0, 0.0652, 0.18]]}}, "notes_on_the_results": {"notes": ["Through its 8 I, Ba shares edges with 4 Ba and 2 Cd, and corners with 4 Cd. Through its 4 I, Cd shares edges with 2 Ba, and corners with 4 Ba.", "The relaxed crystal is itself among the listed phases, one from Alexandria.", "No moments survive from a start with parallel spins.", "The band gap is direct, at Γ."], "on_the_method": {"known_error": "On compounds with a large volume per atom in our tests, it missed measured formation enthalpies by 0.06 eV per atom and volumes by 1.7% on average. Its competing phases and elements may have used any of our builds. Put on one zero, their energies agreed within 0.13 meV per atom in nine of ten, but about one magnetic run in fifty ended in another state."}}, "run_times": {"relaxation_and_ground_state": ["The learned potential PET-MAD, first guess at the structure, which DFT may not use (12 atoms): 21 s on 4 vCPUs (Intel Xeon).", "Our DFT code, r²SCAN+rVV10 single point, 2 runs (12 atoms): 11 s (16 k-points) and 12 s (3×3×3 k-mesh, spin-polarised) on 4 vCPUs.", "Our DFT code, r²SCAN+rVV10 relaxation (12 atoms, 3×3×3 k-mesh, 6 steps): 13 s on 4 vCPUs (AMD EPYC 9R45).", "Our DFT code, r²SCAN+rVV10 relaxation (12 atoms, 4×4×4 k-mesh, 2 steps): 3 s on one H100 GPU.", "Our DFT code, r²SCAN+rVV10 single point with band energies, 2 runs (12 atoms, 3×3×3 k-mesh): 12 s (bands at 3 k-points) and 17 s (bands at 25 k-points) on 4 vCPUs.", "Our DFT code, r²SCAN+rVV10+SOC single point with band energies (12 atoms, 16 k-points, bands at 8 k-points): 27 s on 4 vCPUs (AMD EPYC 9R45).", "Our DFT code, r²SCAN+rVV10+SOC single point with band energies (12 atoms, 16 k-points, with a search for the band edges over many further k-points): 4 s on one H100 GPU.", "Together these used 7.5 vCPU-minutes and 7 s of an H100."]}}